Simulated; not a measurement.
{"formula": "BaSm2PtO5", "space_group": "P4/mbm", "property": "point defect", "of": {"defect": "La on Ba's site"}, "method": {"name": "DD-RSH-CAM supercell at one k-point, with the atoms held where r²SCAN left them after a search in PBEsol, and corrected for its size", "program": "VASP 6.6.1, with our DFT code for the band gap and the permittivities, and pydefect 0.10.1 for the correction", "known_error": "Seventeen donors' levels were 0.19 eV from measured ones on average, but the six deeper than 0.1 eV were 0.4 off and the worst 1.7."}, "notes": ["Charges from +1 to −1 were calculated, in a supercell of 72 atoms whose images lie 11.1 Å apart. There, at one mean-value k-point, away from Γ, VASP relaxed twelve defect structures with PBEsol, and then, with r²SCAN, the best at each charge that the defect held. A relaxation stops, often at its first step in the second functional, once it is predicted to gain under 4 meV more in the first or 8 meV in the second, and that gain is counted. One that runs out of steps may have up to 50 meV left. The size correction (after Kumagai and Oba) uses a static permittivity of 23 to 24 by axis.", "Where La has a partly filled d or f shell, its levels are less sure, since its structures and spins come from semilocal functionals, and a hybrid too can misplace such a shell.", "This La has its usual valence at a charge of +1, so at −1 the last electrons may be trapped on the host's atoms beside it. Only the nearest neighbours are listed, so longer bonds may be left out.", "The remaining notes are on the crystal's structure and ground state.", "Sm is calculated as trivalent, with its 4f electrons held in the core, so their moment and levels are left out. Its PAW file is pslibrary's, regenerated with an added f projector that was set by agreement with VASP.", "Sm's empty 4f level may really lie below the conduction band, and narrow the gap.", "The gap in r²SCAN is usually too narrow, unless a real 4f level lies inside it.", "With spin–orbit coupling a gap in r²SCAN is usually too narrow, so it needn't be nearer the real one than the gap without.", "The ground state's values with spin–orbit coupling are our DFT code's without it, plus the changes that VASP finds in r²SCAN, since our DFT code can't add it with our PAW files that hold 4f electrons in the core."], "caution": "The crystal's structure or ground state is in some doubt; see the notes after the results.", "values": {"host_band_gap_eV": 4.85, "stable_charges": [1, -1], "transition_levels": [{"charges": "+1/-1", "above_valence_band_eV": 3.35, "below_conduction_band_eV": 1.5}]}, "structure": {"cell": {"a": 6.683, "c": 5.915}, "sites": [["Ba", "2a", 0, 0, 0], ["Sm", "4h", 0.1734, 0.6734, 0.5], ["Pt", "2d", 0, 0.5, 0], ["O", "2b", 0, 0, 0.5], ["O", "8k", 0.3603, 0.8603, 0.256]], "relaxed_in": "r²SCAN", "starting_structure": "a measured one from the Crystallography Open Database"}, "ground_state": {"method": "r²SCAN", "program": "our DFT code", "energy_above_hull_meV_per_atom": 0, "magnetic_order_without_4f_moments": "none"}, "notes_on_the_results": {"notes": ["VASP then ran DD-RSH-CAM on four of the defect's structures and on the perfect cell, with the atoms held. Those are the states that were stable in r²SCAN or might become so, with any other spin that lay lowest in PBEsol but that neither of the two could hold, and the hybrid hasn't tested any other charge. The valence-band top is the perfect cell's highest level, moved by r²SCAN's step from its k-point to the true top, and the gap of 4.9 eV is DD-RSH-CAM's by our DFT code. These values leave out spin–orbit coupling, which narrows the ground state's gap by 0.14 eV. The 4f electrons of Sm are held in the core, so any band edge, level or trapping that they would bring is left out. DD-RSH-CAM's share of exact exchange falls from 100% at short range to 19% at long range, which is the inverse of the crystal's electronic permittivity, and is half way between at 0.3 Å. Where a band edge is made of d levels whose shell isn't full, DD-RSH-CAM's gap can be far too wide: by 1 to 3 eV in the monoxides from MnO to NiO (Liu et al., 2020, J. Phys.: Condens. Matter 32, 015502). In our tests it is 0.7 eV too wide in TiO₂, whose shell is empty, and in LiCoO₂, whose cobalt has no moment, it is 6.5 eV where HSE06 gives 4.2.", "As the Fermi level rises through the gap, the defect's charge goes from +1 to −1. (+1/−1) lies 3.35 eV above the valence-band top and 1.50 eV below the conduction-band bottom. It takes more than one electron at once (negative U), and there the charge 0 lies 0.56 eV higher.", "Counting from the valence-band top, the study from r²SCAN's energies, in HSE06's gap of 3.9 eV, has (+1/0) at 2.94 eV; (0/−1) at 3.04 eV. That puts (+1/0) 0.96 eV and (0/−1) 0.85 eV below HSE06's conduction-band bottom. That study's energy at a charge of 0 isn't plain r²SCAN's, whose self-interaction tends to spread a carrier. The trapped electron's energy is taken from its orbital, as calculated in the same structure without that carrier.", "At a charge of +1, it has 5 O at 2.43 to 2.55 Å and 4 Pt at 3.32 Å, where Ba had 10 O at 2.96 to 2.99 Å and 4 Pt at 3.34 Å (of which 5 O are now 3.27 to 3.46 Å away), and lies 0.4 Å off the site. At a charge of −1, it has 7 O at 2.27 to 3.12 Å and 2 Pt at 3.27 to 3.35 Å, where Ba had 10 O at 2.96 to 2.99 Å and 4 Pt at 3.34 Å (of which 2 Pt are now 3.73 Å away and 3 O are now 3.17 to 3.47 Å away), and lies 0.5 Å off the site, and one Pt atom has moved 1.1 Å away from the defect's site.", "With self-interaction taken out, the study in r²SCAN traps an electron 0.96 eV from the conduction-band bottom, at a charge of 0. Methods can differ by half an eV or more on such a carrier, even on one structure.", "The remaining notes are on the crystal's structure and ground state.", "The ground state's band edges weren't searched for again with spin–orbit coupling, so its gap with that may be too wide."]}, "run_times": {"this_property": ["Our DFT code, r²SCAN DFPT permittivity and Born charges with their ground state (18 atoms, 36 k-points, 128-point k-mesh for the field's response in a reduced basis): 2.0 min on 16 vCPUs (AMD EPYC).", "Our DFT code, RPA@r²SCAN dielectric matrix at one q-point with its ground state (18 atoms, 2 k-points, 1,102 empty bands, 150 eV screening cutoff): 18 s on 16 vCPUs (AMD EPYC).", "Our DFT code, DD-RSH-CAM single point (18 atoms, 36 k-points): 58 s on 16 vCPUs (AMD EPYC).", "Our DFT code, DD-RSH-CAM's screened stand-in single point with band energies (18 atoms, 36 k-points, bands at 3 k-points): 97 s on 16 vCPUs (AMD EPYC).", "Our DFT code, r²SCAN single point (18 atoms, 36 k-points): 8 s on 4 vCPUs (AMD EPYC).", "Our DFT code, HSE06 single point with band energies (18 atoms, 36 k-points, bands at 3 k-points): 2.1 min on 16 vCPUs (AMD EPYC).", "Our DFT code, r²SCAN single point with band energies (18 atoms, 5×5×5 k-mesh, bands at 4 k-points): 15 s on 4 vCPUs (AMD EPYC).", "Our DFT code, r²SCAN DFPT Γ-point phonons, permittivity and Born charges with their ground state (18 atoms, 36 k-points, 128-point k-mesh for the field's response in a reduced basis): 4.1 min on 16 vCPUs (AMD EPYC).", "pydefect, finite-size charge corrections, 19 runs: 2 to 3 s each on 4 vCPUs, summing to 45 s.", "Its runs, timed or not, include those on the perfect crystal, and the semilocal search for the defect's structures."]}}